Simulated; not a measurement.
{"step": "CH3CH2CH2C* → CH3CH2CHC* + H*", "face": "Ir(211)", "about": "Part of a network of reactions for the thermal atomic layer deposition of Ir on itself. The slab was cut from the crystal at rev-vdW-DF2's lattice (a = 3.859 Å), and is 8.5 Å thick, with its lowest 50% of atoms held. It has (111) terraces three atoms wide, between (100) steps. In rev-vdW-DF2's tests of this slab with Cl, CO and an adatom, a finer k-mesh than the energies' moved an energy of adsorption by up to 0.008 eV (0.4%), a wider cell (where the site was the same) by 0.009 eV (0.5%), and more held layers by 0.02 eV (1.2%), where the percentages are of those energies' mean size.", "method": "Plane-wave PAW DFT in our DFT code. rev-vdW-DF2 made the structures and vibrations, from starts that learned potentials proposed, and r²SCAN+rVV10, optB88-vdW and RPBE are single points on those structures. optB88-vdW is close kin to rev-vdW-DF2, so their agreement shows little, and RPBE has no dispersion, so it binds large fragments too weakly. A star marks what is adsorbed. Each fragment is alone in its cell on a clean face, where a film that grows is crowded and rough. Energies are electronic, with no zero-point energy unless they say so. The slab is Ir72, with its lowest 36 atoms held, in a cell of 1.09 nm² by 27.5 Å, with a dipole correction. Its k-mesh is 2×2 shifted for structures and 3×3 shifted for energies, which are extrapolated from a Gaussian smearing of 0.2 eV. Each energy had a search for lower electronic states. rev-vdW-DF2's also tested for a magnet, and the other methods have spin only where it found one. Wavenumbers are with the slab held still, so by the reduced mass the stretch of a bond to one of its atoms is too low, by up to about half where that atom is much the lighter. Reactants and products are each at their lowest found, and apart, from runs that aren't among those timed here. Atoms count as bonded within 1.22 times the sum of their covalent radii plus 0.1 Å, and hollows of different stacking aren't told apart.", "search": "The learned potential PET-MAD began 18 scans and 40 guesses with the bonds half made, and refined the lowest, which it also tried at 24 other places. Another learned potential climbed from 32 copies of the lowest tops. DFT tried 3 of the lowest paths, and a lower one may exist. Moves between sites and conformers are taken to be faster than the step. One calculator jumped between all these structures, which is the likely cause of any warning on its trajectory's energy.", "known_errors": ["Against 15 barriers of small molecules on Ru, Rh, Ir and NiAl, derived from measurements (three are those of functionals that match molecular beams, one of them RPBE), the mean absolute error was 0.41 eV (46% of the mean size) in rev-vdW-DF2, 0.50 (55%) in r²SCAN+rVV10, 0.35 (39%) in optB88-vdW and 0.16 (18%) in RPBE. On average rev-vdW-DF2 put the 7 from the gas 0.56 eV (77%) too low, the 5 splittings on the surface 0.29 eV (31%) too low and the 3 recombinations 0.28 eV (22%) too high. In rev-vdW-DF2, 29 differences between them of over 0.2 eV (0.87 on average) were 58% off, and 86% had the right sign. So rev-vdW-DF2 missed our pass mark (0.2 eV and 25%, with differences under 50% off and 85% right in sign). RPBE met it. Trends between faces are barely tested. No measured case had a halogen, a precursor or a large ligand, or was on Mo or a silicide.", "A random 162 steps were searched again on PET-MAD alone, about three times as hard and from another seed. In rev-vdW-DF2 its top was over 0.1 eV lower (about 14% of a typical barrier) in 24, and that much higher in 11. Only 10 of the lower ones were converged saddles that lead to the products, and those were at most 0.5 eV lower.", "As a test of the program alone, VASP made r²SCAN+rVV10 single points on the same structures for 1099 steps of smaller fragments without spin. Its barriers differed from our DFT code's by a mean 0.004 eV (0.6% of their mean size), and by at most 0.03."], "outcome": "The top is a saddle that was converged on DFT's forces, with a negative curvature along its mode. DFT relaxations from its two sides gave the structures before and after it. Those could stop at 0.05 eV/Å, so either may be a shelf and no true minimum.", "top_above_the_reactants_eV": {"rev-vdW-DF2": 0.45, "r²SCAN+rVV10": 0.38, "optB88-vdW": 0.52, "RPBE": 0.54, "range": "0.16 eV, 34% of their mean size (0.14 eV without RPBE)"}, "reaction_energy_eV": {"rev-vdW-DF2": -0.31, "r²SCAN+rVV10": -0.43, "optB88-vdW": -0.25, "RPBE": -0.18, "range": "0.25 eV, 85% of their mean size (0.18 eV without RPBE)", "signs": "agree"}, "rates": {"about": "By transition-state theory, at kT/h over the highest in free energy of the top and the two sides, with no tunnelling, diffusion or count of equivalent paths. Where two fragments meet, a constant is per site, and is to be multiplied by both coverages. The adsorbate's atoms vibrate harmonically on a rigid slab, with imaginary modes and those under 50 cm⁻¹ raised to that, which understates the entropy of what is loosely bound.", "°C": [200, 300, 400], "forward": {"rev-vdW-DF2_zero_point_change_to_the_top_eV": -0.12, "rev-vdW-DF2_prefactor_over_the_top_at_300_°C_per_s": "5.9e+12", "log10_rate_constant_per_s": {"rev-vdW-DF2": [9.2, 9.9, 10.4], "r²SCAN+rVV10": [9.9, 10.5, 10.9], "optB88-vdW": [8.4, 9.2, 9.8], "RPBE": [8.3, 9.1, 9.7], "range": [1.6, 1.4, 1.2], "range_without_RPBE": [1.5, 1.3, 1.1]}}, "backward": {"rev-vdW-DF2_zero_point_change_to_the_top_eV": 0.02, "rev-vdW-DF2_prefactor_over_the_top_at_300_°C_per_s": "7.7e+12", "log10_rate_constant_per_s": {"rev-vdW-DF2": [4.5, 6.0, 7.1], "r²SCAN+rVV10": [4.0, 5.6, 6.7], "optB88-vdW": [4.5, 6.0, 7.0], "RPBE": [5.0, 6.4, 7.4], "range": [1.0, 0.8, 0.7], "range_without_RPBE": [0.5, 0.4, 0.4]}}}, "in_rev-vdW-DF2": {"apart": {"CH3CH2CH2C*": "C to 3 Ir", "CH3CH2CHC*": "C to 3 Ir; C to 1 Ir", "H*": "H to 2 Ir"}, "along_the_path": {"before": {"eV_against_the_top_on_the_structures_mesh": -0.44, "parting_C2–H3_Å": 1.11, "bonded": "C to 3 Ir"}, "top": {"eV_against_the_top_on_the_structures_mesh": 0.0, "parting_C2–H3_Å": 1.46, "bonded": "C to 3 Ir; C to 1 Ir; H to 1 Ir"}, "after": {"eV_against_the_top_on_the_structures_mesh": -0.67, "parting_C2–H3_Å": 2.74, "bonded": "C to 3 Ir; C to 1 Ir; H to 2 Ir"}}, "at_the_top": {"bonds_to_the_slab_Å": {"C1–Ir(s)": [1.99, 2.02, 2.06], "C2–Ir(s)": [2.33], "H3–Ir(s)": [1.7]}, "own_bonds_Å": {"C1–C2": 1.45, "C2–C5": 1.52, "C5–C8": 1.52}, "bader_charge_e": -0.24, "bader_charges_e": {"C1": -0.41, "C2": -0.02, "C5": 0.06, "C8": 0.03}, "work_function_eV": {"clean": 5.53, "with_it": 4.72}, "d_band_centre_of_the_bonded_atoms_when_clean_eV": -2.03, "largest_move_of_a_slab_atom_Å": 0.15, "wavenumbers_cm-1": "661i 59 75 133 214 234 284 392 454 518 599 630 769 868 1003 1043 1083 1096 1190 1228 1267 1326 1361 1409 1439 1441 1852 2905 2915 2945 2974 2983 3021", "structure_Å": "C1 0.00 0.00 0.97; C2 0.79 -0.34 2.14; H3 2.19 -0.13 1.76; H4 0.86 0.48 2.88; C5 0.74 -1.73 2.75; H6 -0.11 -1.73 3.46; H7 0.50 -2.46 1.96; C8 2.02 -2.12 3.48; H9 1.91 -3.10 3.97; H10 2.31 -1.38 4.24; H11 2.86 -2.21 2.76; Ir(s) -0.72 -0.97 -0.64; Ir(s) 1.86 -0.11 0.09; Ir(s) -0.40 1.72 0.06"}}, "run_times": ["a search for a fragment's poses with the learned potential PET-MAD (83 atoms): 675 s on 16 vCPUs (Intel Xeon).", "a search for a step's saddles with the learned potential PET-MAD (83 atoms): 1,189 s on 16 vCPUs (AMD EPYC).", "rev-vdW-DF2 search for a saddle and its ends in our DFT code, with the learned potential PET-MAD choosing the steps (83 atoms): 1,177 s on 16 vCPUs (AMD EPYC).", "rev-vdW-DF2 relaxation of a slab in our DFT code (72 atoms): 37 s on 16 vCPUs (AMD EPYC).", "rev-vdW-DF2 single point on a slab in our DFT code, with a search for lower electronic states, 3 runs (72 to 83 atoms): 43 to 762 s each on 16 vCPUs (AMD EPYC, Intel Xeon).", "r²SCAN+rVV10 single point on a slab in our DFT code, with a search for lower electronic states, 2 runs (72 to 83 atoms): 302 to 851 s each on 16 vCPUs (AMD EPYC, Intel Xeon).", "optB88-vdW single point on a slab in our DFT code, with a search for lower electronic states, 2 runs (72 to 83 atoms): 76 to 93 s each on 16 vCPUs (AMD EPYC).", "RPBE single point on a slab in our DFT code, with a search for lower electronic states, 2 runs (72 to 83 atoms): 52 to 53 s each on 16 vCPUs (AMD EPYC).", "searches for saddles and their ends with a learned potential, and not DFT (83 atoms): 20 s on one shared H100.", "rev-vdW-DF2 force constants of an adsorbate by finite differences in our DFT code, 2 runs (83 atoms): 527 to 746 s each on 16 vCPUs (AMD EPYC)."]}